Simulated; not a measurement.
{"step": "HfCp2Cl2* + H* → HfCpCl2* + CpH*", "abbreviations": {"CpH": "cyclopentadiene, C5H6", "Cp": "cyclopentadienyl, C5H5"}, "face": "HfN(100)", "about": "Part of a network of reactions for the thermal atomic layer deposition of HfN on itself. The slab was cut from the crystal at rev-vdW-DF2's lattice (a = 4.529 Å), and is 6.9 Å thick, with its lowest 50% of atoms held and Hf and N outermost. In rev-vdW-DF2 it had the lowest surface energy of 6 endings with the film's own formula, of 6 low-index faces that aren't polar, each in its smallest cell. In rev-vdW-DF2's tests of this slab with Cl, CO and an adatom, a finer k-mesh than the energies' moved an energy of adsorption by up to 0.02 eV (1.1%), a wider cell (where the site was the same) by 0.01 eV (0.6%), and more held layers by 0.07 eV (3.0%), where the percentages are of those energies' mean size. Its low work function can bring the program's warning of density in the vacuum, but 7.5 Å more vacuum moved the energies of NH₃, NH₂ and Br by at most 0.001 eV (0.1% of their binding). Vibrations are taken on a rigid slab, so by the reduced mass the stretch of a bond to one of its N, other than H's, can be a quarter or more too low.", "method": "Plane-wave PAW DFT in our DFT code. rev-vdW-DF2 made the structures and vibrations, from starts that learned potentials proposed, and r²SCAN+rVV10, optB88-vdW and RPBE are single points on those structures. optB88-vdW is close kin to rev-vdW-DF2, so their agreement shows little, and RPBE has no dispersion, so it binds large fragments too weakly. A star marks what is adsorbed. Each fragment is alone in its cell on a clean face, where a film that grows is crowded and rough. Energies are electronic, with no zero-point energy unless they say so. The slab is Hf60N60, with its lowest 60 atoms held, in a cell of 1.54 nm² by 27.5 Å, with a dipole correction. Its k-mesh is 2×2 shifted for structures and 3×3 shifted for energies, which are extrapolated from a Gaussian smearing of 0.2 eV. Each energy had a search for lower electronic states. rev-vdW-DF2's also tested for a magnet, and the other methods have spin only where it found one. Wavenumbers are with the slab held still, so by the reduced mass the stretch of a bond to one of its atoms is too low, by up to about half where that atom is much the lighter. Reactants and products are each at their lowest found, and apart, from runs that aren't among those timed here. For a metal complex that any cycle doses, a whole silane, H2, O2, O3 and N2O, that is only among the forms in which it lands from the gas. Atoms count as bonded within 1.22 times the sum of their covalent radii plus 0.1 Å, and hollows of different stacking aren't told apart.", "search": "The learned potential PET-MAD began 64 scans, and refined the lowest, which it also tried at 24 other places. Another learned potential climbed from 32 copies of the lowest tops. DFT tried 1 of the lowest paths, and a lower one may exist. Moves between sites and conformers are taken to be faster than the step. One calculator jumped between all these structures, which is the likely cause of any warning on its trajectory's energy.", "known_errors": ["Against 15 barriers of small molecules on Ru, Rh, Ir and NiAl, derived from measurements (three are those of functionals that match molecular beams, one of them RPBE), the mean absolute error was 0.41 eV (46% of the mean size) in rev-vdW-DF2, 0.50 (55%) in r²SCAN+rVV10, 0.35 (39%) in optB88-vdW and 0.16 (18%) in RPBE. On average rev-vdW-DF2 put the 7 from the gas 0.56 eV (77%) too low, the 5 splittings on the surface 0.29 eV (31%) too low and the 3 recombinations 0.28 eV (22%) too high. In rev-vdW-DF2, 29 differences between them of over 0.2 eV (0.87 on average) were 58% off, and 86% had the right sign. So rev-vdW-DF2 missed our pass mark (0.2 eV and 25%, with differences under 50% off and 85% right in sign). RPBE met it. Trends between faces are barely tested. No measured case had a halogen, a precursor or a large ligand, or was on Mo or a silicide.", "In all 26 whole reactions that were checked against tabulated enthalpies (of metal halides, carbonyls and RuO₄), all four methods put the way from the gaseous precursor to the film too far uphill, by a mean 1.6 to 1.9 eV a molecule (47% to 57% of the mean size). Their spread doesn't show this error, and how it's shared among the steps is unknown.", "A random 162 steps were searched again on PET-MAD alone, about three times as hard and from another seed. In rev-vdW-DF2 its top was over 0.1 eV lower (about 14% of a typical barrier) in 24, and that much higher in 11. Only 10 of the lower ones were converged saddles that lead to the products, and those were at most 0.5 eV lower.", "As a test of the program alone, VASP made r²SCAN+rVV10 single points on the same structures for 1099 steps of smaller fragments without spin. Its barriers differed from our DFT code's by a mean 0.004 eV (0.6% of their mean size), and by at most 0.03."], "outcome": "On the lowest proposed path DFT couldn't converge this step's saddle, so the barrier is only an estimate, which may be too high or too low. The top is no stationary point: DFT relaxed it with its reacting coordinates held where PET-MAD's path was highest, and with springs on any other bond within the adsorbate that was about to part. Its distances from the slab were held too, as a first relaxation slid away from that point or was otherwise unsound. ", "reaction_energy_eV": {"rev-vdW-DF2": -0.9, "r²SCAN+rVV10": -1.01, "optB88-vdW": -0.91, "RPBE": 0.09, "range": "1.10 eV, 151% of their mean size (0.11 eV without RPBE)", "signs": "differ, but only by RPBE's"}, "in_rev-vdW-DF2": {"apart": {"HfCp2Cl2*": "Cl to 1 Hf (×2)", "H*": "H to 1 Hf", "HfCpCl2*": "Hf to 4 Hf and 1 N; Cl to 1 Hf (×2)", "CpH*": "C to 1 Hf (×4); H to 1 Hf"}, "at_the_top": {"bonds_to_the_slab_Å": {"Hf1–N(s)": [2.24], "Hf1–Hf(s)": [3.09, 3.26, 3.37, 3.59], "C4–Hf(s)": [2.76], "C20–Hf(s)": [2.55], "Cl22–Hf(s)": [2.52], "Cl23–Hf(s)": [2.63]}, "own_bonds_Å": {"Hf1–C2": 2.51, "Hf1–C4": 2.44, "C2–C4": 1.43, "Hf1–C6": 2.52, "C4–C6": 1.43, "Hf1–C8": 2.57, "C6–C8": 1.42, "Hf1–C10": 2.56, "C2–C10": 1.41, "C8–C10": 1.42, "C12–C14": 1.52, "C14–C16": 1.41, "C16–C18": 1.4, "C12–C20": 1.54, "C18–C20": 1.44, "Hf1–Cl22": 2.54, "Hf1–Cl23": 2.55}, "bader_charge_e": -1.0, "bader_charges_e": {"Hf1": 1.69, "C2": -0.14, "C4": -0.3, "C6": -0.14, "C8": -0.14, "C10": -0.13, "C12": 0.03, "C14": -0.18, "C16": -0.03, "C18": -0.07, "C20": -0.3, "Cl22": -0.71, "Cl23": -0.72}, "work_function_eV": {"clean": 2.87, "with_it": 3.19}, "d_band_centre_of_the_bonded_atoms_when_clean_eV": 1.44, "largest_move_of_a_slab_atom_Å": 0.18, "wavenumbers_cm-1": "101i 46 52 58 76 80 90 100 118 123 134 154 173 188 208 223 231 248 259 262 275 319 529 579 582 586 677 734 761 768 776 791 812 829 831 834 874 874 921 925 945 969 1006 1022 1041 1041 1050 1053 1068 1112 1179 1226 1232 1296 1337 1358 1390 1410 1411 1417 1418 2721 2793 2897 2950 3076 3085 3113 3126 3134 3143 3150"}}, "notes": ["HfCp2Cl2* is taken as it lands from the gas, with no full bond from its Hf to the slab. A form with one may be much lower, and may be the one in which it lands on another face.", "Whatever has over nine atoms other than H is in a wider cell than the rest. Each energy is taken against its own cell's clean slab."], "notes_on_the_results": {"doubts": ["The minimum just before the top, with the reactants side by side, lies 0.26 eV below them apart, so the barrier from there is that much higher."]}, "run_times": ["a search for a fragment's poses with the learned potential PET-MAD (143 atoms): 1,351 s on 16 vCPUs (AMD EPYC).", "a search for a step's saddles with the learned potential PET-MAD (144 atoms): 7,461 s on 16 vCPUs (Intel Xeon).", "rev-vdW-DF2 search for a saddle and its ends in our DFT code, with the learned potential PET-MAD choosing the steps (144 atoms): 12,203 s on 16 vCPUs (AMD EPYC).", "rev-vdW-DF2 relaxation of a slab in our DFT code (120 atoms): 125 s on 16 vCPUs (AMD EPYC).", "a run of our DFT code that needed more memory, 2 runs (120 to 144 atoms): 345 to 623 s each on 16 vCPUs (AMD EPYC, Intel Xeon).", "rev-vdW-DF2 single point on a slab in our DFT code, with a search for lower electronic states, 2 runs (120 to 144 atoms): 987 to 1,102 s each on 32 vCPUs (AMD EPYC, Intel Xeon).", "r²SCAN+rVV10 single point on a slab in our DFT code, with a search for lower electronic states, 2 runs (120 to 144 atoms): 994 to 1,166 s each on 16 vCPUs (Intel Xeon).", "optB88-vdW single point on a slab in our DFT code, with a search for lower electronic states, 2 runs (120 to 144 atoms): 323 to 352 s each on 16 vCPUs (AMD EPYC, Intel Xeon).", "RPBE single point on a slab in our DFT code, with a search for lower electronic states, 2 runs (120 to 144 atoms): 226 to 231 s each on 16 vCPUs (AMD EPYC, Intel Xeon).", "rev-vdW-DF2 single point on a slab in our DFT code, with a search for lower electronic states (120 atoms): 122 s on 16 vCPUs (AMD EPYC).", "searches for saddles and their ends with a learned potential, and not DFT (144 atoms): 39 s on one shared H100.", "rev-vdW-DF2 relaxation of a held top in our DFT code, with the learned potential PET-MAD choosing the steps (144 atoms): 210 s on 16 vCPUs (AMD EPYC).", "rev-vdW-DF2 force constants of an adsorbate by finite differences in our DFT code, 4 runs (144 atoms): 1,509 to 6,525 s each on 16 vCPUs (AMD EPYC, Intel Xeon)."]}